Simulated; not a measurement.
{"material": "amorphous Si₅₀Sr₂₇Al₂₃ oxide", "nominal_atomic_percent": {"Al": 8.8, "O": 61.76, "Si": 19.12, "Sr": 10.33}, "how_its_cells_were_made": "The learned potential PET-MAD-S 1.6 cooled 6 melts of about 99 atoms (starting temperature 3800 to 4300 K) at 83 to 95 K/ps, with its pressure corrected to DFT's, to 45% of their starting temperature, and then to 300 K in a few ps. VASP, in r²SCAN+rVV10 without spin, then relaxed each glass's atoms and volume at 0 K. Springs kept the hot anions from pairing. So fast a quench leaves more disorder than a real glass has, and the composition may really crystallise or unmix.", "cell": "Number 3 of 6. One cell's values scatter about the glass's.", "atoms_in_the_cell": {"Al": 8, "O": 61, "Si": 19, "Sr": 11}, "structure": {"method": "A learned potential's quench, last relaxed in r²SCAN+rVV10 by our DFT code.", "cubic_cell_side_angstrom": 11.212, "positions_angstrom": {"Al": [[4.95, 1.44, 3.22], [5.88, 8.23, 5.75], [7.81, 9.49, 3.73], [5.75, 10.59, 7.61], [3.89, 4.4, 6.97], [4.17, 1.91, 6.03], [8.76, 9.25, 8.37], [0.63, 0.5, 1.97]], "O": [[7.58, 5.17, 8.24], [8.62, 5.75, 10.71], [3.45, 6.17, 10.29], [4.67, 4.48, 8.54], [10.07, 4.58, 8.88], [11.08, 6.53, 10.37], [2.42, 8.91, 10.65], [7.03, 7.01, 4.83], [5.3, 4.27, 11.03], [6.95, 9.26, 2.2], [5.28, 6.25, 2.92], [1.66, 10.33, 1.64], [5.41, 0.97, 6.89], [3.03, 2.85, 6.97], [10.45, 1.29, 5.8], [4.79, 10.64, 9.12], [10.38, 6.11, 3.3], [8.08, 3.3, 10.08], [1.34, 5.21, 8.55], [7.79, 7.75, 7.78], [0.17, 5.76, 6.26], [7.87, 6.24, 2.42], [9.69, 7.61, 1.1], [3.73, 1.32, 4.47], [5.22, 1.7, 10.51], [0.77, 11.01, 10.56], [0.53, 3.95, 10.74], [5.11, 3.6, 5.82], [1.36, 7.71, 7.7], [0.73, 0.63, 3.68], [9.13, 8.36, 3.54], [2.72, 7.12, 3.07], [1.8, 4.64, 1.69], [10.13, 8.84, 7.23], [4.98, 9.23, 6.92], [0.89, 2.06, 1.2], [7.63, 3.0, 6.22], [6.92, 4.49, 3.98], [1.0, 9.14, 5.54], [4.65, 8.34, 4.43], [0.0, 1.49, 8.8], [4.46, 8.54, 1.8], [2.97, 3.02, 11.13], [5.59, 6.67, 6.92], [5.9, 6.57, 9.55], [7.46, 10.49, 8.06], [9.81, 2.14, 3.32], [4.92, 2.55, 1.79], [5.78, 10.41, 0.27], [3.32, 0.14, 11.21], [2.82, 5.72, 6.52], [10.15, 0.17, 1.53], [6.37, 2.02, 4.09], [0.97, 10.26, 8.02], [0.72, 3.12, 4.66], [4.93, 10.99, 2.69], [9.76, 10.6, 9.3], [8.09, 1.57, 1.33], [8.99, 8.29, 9.96], [8.42, 11.12, 3.51], [7.11, 9.52, 5.3]], "Si": [[8.53, 4.69, 9.46], [2.06, 10.31, 0.06], [1.4, 6.16, 7.17], [6.7, 6.61, 8.08], [4.52, 2.86, 0.26], [11.07, 1.81, 4.42], [4.75, 5.4, 9.89], [0.53, 9.04, 7.03], [9.33, 7.05, 2.62], [9.57, 7.08, 10.79], [9.05, 0.98, 2.49], [4.25, 7.52, 3.12], [4.77, 0.1, 10.54], [6.74, 6.07, 3.61], [0.07, 11.13, 9.06], [5.49, 9.8, 1.79], [1.6, 3.43, 0.72], [0.2, 5.09, 9.66], [6.58, 3.3, 5.07]], "Sr": [[6.39, 2.7, 8.35], [0.54, 2.98, 7.05], [1.31, 5.28, 3.99], [10.08, 1.98, 10.81], [8.41, 10.08, 0.28], [7.28, 3.8, 1.45], [2.01, 6.98, 0.8], [2.62, 10.16, 4.16], [8.19, 0.59, 5.9], [9.39, 7.06, 5.73], [3.67, 8.25, 8.7]]}}, "density": {"method": "The volume that VASP's r²SCAN+rVV10 gave after the learned potential's quench.", "known_error": "It was 4% from the measured density (root mean square) in 45 oxide glasses and dense films.", "g_per_cm3": 3.17}, "thermal_conductivity": {"method": "Calculated by the harmonic theory of Allen and Feldman, in r²SCAN+rVV10 without spin, by our plane-wave PAW DFT code. That relaxed the cell's atoms again at its volume, to 0.003 eV/Å, and found its force constants by perturbation theory, at 500 eV and Γ. They were interpolated to 4×4×4 wavevectors, with the long-ranged forces of the Born charges. A mode's diffusivity sums its couplings to the others by the heat flux, and we gave that sum's delta function a Gaussian's standard deviation of 1.3 meV, which is four spacings of the lower half of the modes. The modes have Bose–Einstein statistics, and the structure is frozen at every temperature. Anharmonicity, the long free paths of sound waves, any electrons' heat and a film's interfaces are left out.", "known_error": "It usually reads low, and it failed its check on films. For about 55 bulk oxide glasses at room temperature, it gave a median 0.8 of the measured value, and 0.65 to 1.1 for eight in ten. About a quarter of those were measured as diffusivities, which we multiplied by our own heat capacities. For 19 oxide and nitride films the median was 0.8 too, but that range was 0.5 to 1.6, and it predicted the changes between one laboratory's films no better than assuming none. In–Zn and In–Ga–Zn oxides read 0.45 to 0.75, and no oxide of Hf or Zr could be checked. Other temperatures are nearly unchecked, and the cold values can be much lower still, as Si₃N₄'s was at 100 K.", "at_300_k_w_per_m_k": 0.744, "along_x_y_and_z_at_300_k_w_per_m_k": [0.675, 0.753, 0.805], "by_temperature_w_per_m_k": {"100 K": 0.401, "150 K": 0.536, "200 K": 0.628, "250 K": 0.695, "300 K": 0.744, "400 K": 0.812, "500 K": 0.854, "600 K": 0.881}}, "dielectric_response": {"method": "Perturbation theory in r²SCAN+rVV10 by our DFT code, on a shifted 2×2×2 mesh, with the ions' part from the harmonic modes at Γ. One soft mode can dominate that part in a cell.", "known_error": "These weren't themselves checked against measurements. In 356 oxide cells both constants were a median 2% above those of a method in VASP, whose static constant erred by about 25% against measured oxides. That one was 1.6 to 1.8 times too high for five of nine films with much La or Zr, and only 0.4 to 0.6 of the four highest measured constants, those of Nb₂O₅, SrTa₂O₆, LaLuO₃ and a bismuth borate.", "electronic_dielectric_constant": 2.54, "static_dielectric_constant": 6.86, "mean_born_charges_e": {"Al": 2.68, "O": -1.74, "Si": 3.05, "Sr": 2.43}}, "run_times": ["r²SCAN+rVV10 relaxation, perturbation theory with a field and Allen–Feldman sums in our DFT code (99 atoms): 424 s on 16 vCPUs (AMD EPYC)."]}